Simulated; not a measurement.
{"formula": "Ag5In2Ga4", "space_group": "C2/m", "property": "Bader charges", "method": {"name": "r²SCAN, with Bader's analysis of the density", "program": "our DFT code", "known_error": "In our tests on over 100 crystals, our DFT code's and VASP's mean charges of an element differed by 0.01 e in the median, and by about 0.3 e at most, in perchlorates, where our DFT code's match a calculation with all the electrons."}, "notes": ["Sites are numbered by element in the order of the structure's list, and are given only where an element's atoms differ by 0.05 e or more.", "A Bader charge is not an oxidation state: in a salt it's usually smaller, and in an alloy it also counts how the atoms share the space.", "Our own script averages the atoms' charges, and gives any maximum of the density on a bond between two like atoms of a non-metal or metalloid to those atoms.", "Electrons between the atoms, as in an electride, count as an atom's unless the density has a maximum there."], "values": {"mean_charges_e": {"Ag": -0.18, "In": 0.33, "Ga": 0.06}, "charges_of_unlike_sites_e": {"Ag1": -0.27, "Ag2": -0.16, "Ga1": 0.1, "Ga2": 0.03}, "mean_basin_volumes_Å3": {"Ag": 19.4, "In": 21.0, "Ga": 18.0}}, "structure": {"cell": {"a": 11.508, "b": 5.707, "c": 7.267, "beta": 117.88}, "sites": [["Ag", "2a", 0, 0, 0], ["Ag", "8j", 0.1018, 0.2483, 0.402], ["In", "4i", 0.1601, 0, 0.7859], ["Ga", "4i", 0.2583, 0, 0.2537], ["Ga", "4i", 0.4233, 0, 0.0832]], "relaxed_in": "r²SCAN", "starting_structure": "a calculated one from the Alexandria database"}, "ground_state": {"method": "r²SCAN", "program": "our DFT code", "energy_above_hull_meV_per_atom": 97, "magnetic_order": "none"}, "run_times": {"this_property": ["Our DFT code, r²SCAN single point with Bader charges (11 atoms, 480 k-points): 14 s on 16 vCPUs (AMD EPYC)."]}}